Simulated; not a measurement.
{"formula": "SrCa2BiN", "space_group": "P4/mmm", "property": "point defect", "of": {"defect": "Ca on Sr's site"}, "method": {"name": "HSE06 supercell at one k-point, with the atoms held where r²SCAN+rVV10 left them after a search in PBEsol, and corrected for its size", "program": "VASP 6.6.1, with our DFT code for the band gap and the permittivities, and pydefect 0.10.1 for the correction"}, "notes": ["An electron that might trap itself beside it wasn't sought. Only the nearest neighbours are listed, so longer bonds may be left out.", "The remaining notes are on the crystal's structure and ground state.", "The ground state's two gaps alone don't show whether spin–orbit coupling has inverted the bands.", "Without spin–orbit coupling, the gap in r²SCAN+rVV10 of a compound of Pb, Bi or Po can be far wider than the real one, as it is in PbTe and Bi₂Te₃.", "With spin–orbit coupling a gap in r²SCAN+rVV10 is usually too narrow, unless the bands are inverted, so it needn't be nearer the real one than the gap without."], "caution": "Some of these results are doubtful; see the notes after them.", "values": {"host_band_gap_eV": 0.83, "stable_charges": [0], "transition_levels": []}, "structure": {"cell": {"a": 4.905, "c": 5.155}, "sites": [["Sr", "1a", 0, 0, 0], ["Ca", "2e", 0, 0.5, 0.5], ["Bi", "1c", 0.5, 0.5, 0], ["N", "1b", 0, 0, 0.5]], "relaxed_in": "r²SCAN+rVV10", "starting_structure": "a calculated one from the Alexandria database"}, "ground_state": {"method": "r²SCAN+rVV10", "program": "our DFT code", "energy_above_hull_meV_per_atom": 20, "magnetic_order": "none"}, "notes_on_the_results": {"notes": ["Charges from +2 to −2 were calculated, in a supercell of 50 atoms whose images lie 11.1 Å apart. There, at one mean-value k-point, away from Γ, VASP relaxed 15 defect structures with PBEsol, and then, with r²SCAN+rVV10, the best at each charge that the defect held. A relaxation stops, often at its first step in the second functional, once it is predicted to gain under 4 meV more in the first or 8 meV in the second, and that gain is counted. One that runs out of steps may have up to 50 meV left. The size correction (after Kumagai and Oba) uses a static permittivity of 24 to 31 by axis, from our DFT code's perturbation theory with r²SCAN. That functional gives this crystal a direct gap of only 0.51 eV, so the permittivity is a rough one, from a coarse k-mesh that avoids the points of high symmetry.", "VASP then ran HSE06 on one of the defect's structures and on the perfect cell, with the atoms held. Those are the states that were stable in r²SCAN or might become so, and the hybrid hasn't tested any other charge. The valence-band top is the perfect cell's highest level, moved by r²SCAN's step from its k-point to the true top, and the gap of 0.8 eV is HSE06's by our DFT code. These values leave out spin–orbit coupling, which narrows the ground state's gap by 0.30 eV.", "The defect is neutral at every Fermi level, with no level found in the gap. No positive state was found to be stable in the gap. No negative state was found to be stable in the gap.", "Counting from the valence-band top, the study from r²SCAN+rVV10's energies, in the same gap, has no level in the gap.", "At a charge of 0, it has 2 N at 2.47 Å and 4 Bi at 3.44 Å, where Sr had 2 N at 2.58 Å and 4 Bi at 3.47 Å."], "on_the_method": {"known_error": "This sort of defect wasn't checked systematically, but donors' levels deeper than 0.1 eV were 0.3 eV from measured ones on average, and anion vacancies' 0.5 eV."}}, "run_times": {"this_property": ["Our DFT code, r²SCAN single point, 2 runs (5 atoms): 6 s (5×5×5 k-mesh) and 8 s (320 k-points) on 4 vCPUs (AMD EPYC).", "Our DFT code, r²SCAN single point with band energies, 2 runs (5 atoms, 192 k-points): 6 s (bands at 3 k-points) and 10 s (bands at 113 k-points) on 4 vCPUs (AMD EPYC).", "Our DFT code, HSE06 single point (5 atoms, 128 k-points): 16 s on 16 vCPUs (Intel Xeon).", "Our DFT code, r²SCAN single point with band energies (5 atoms, 216 k-points, bands at 4 k-points): 5 s on 4 vCPUs (Intel Xeon).", "Our DFT code, r²SCAN DFPT permittivity and Born charges with their ground state (5 atoms, 5×5×5 k-mesh): 3.0 min on 4 vCPUs (Intel Xeon).", "Our DFT code, r²SCAN DFPT Γ-point phonons with their ground state (5 atoms, 5×5×5 k-mesh): 9.0 min on 4 vCPUs (Intel Xeon).", "pydefect, finite-size charge corrections, 14 runs: 2 to 4 s each on 4 vCPUs (AMD EPYC), summing to 38 s.", "Its runs, timed or not, include those on the perfect crystal, and the semilocal search for the defect's structures."]}}